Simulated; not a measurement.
{"formula": "LiTcO4", "space_group": "P-1", "property": "relaxed structure and formation energy", "method": {"name": "r²SCAN", "program": "dft", "known_error": "On oxides and halides in our tests, it missed measured formation enthalpies by 0.07 eV per atom and volumes by 1% on average. Its competing phases and elements may have used any of our builds. Put on one zero, their energies agreed within 0.13 meV per atom in nine of ten, but about one magnetic run in fifty ended in another state."}, "notes": ["A learned potential took the relaxation's first steps, and DFT finished it. No distortion of lower symmetry was looked for, except any that an order of spins or orbitals brings, so the crystal may be unstable against one.", "The hull is built from a list of measured and predicted phases of these elements, in the same method. Most of those were relaxed by a learned potential and then loosely by DFT, which in a few left the potential's cell as it was.", "In our tests the cohesive energies of 22 transition metals missed by 0.4 eV per atom on average, and a compound carries its elements' errors in proportion.", "The density takes Tc's mass number as 98.", "A label such as Li1 counts that element's sites, in the structure's order.", "The formation energy is relative to bcc Li, hcp Tc and O₂ molecules.", "Technetium has no stable isotope, so this crystal is radioactive.", "The gap in r²SCAN is typically 20 to 30% too narrow, by our tests."], "structure": {"cell": {"a": 6.864, "b": 8.39, "c": 9.588, "alpha": 96.84, "beta": 106.61, "gamma": 101.42}, "sites": [["Li", "2i", 0.0358, 0.1903, 0.4915], ["Li", "2i", 0.2455, 0.8018, 0.0908], ["Li", "2i", 0.4646, 0.383, 0.7133], ["Tc", "2i", 0.0054, 0.4942, 0.7559], ["Tc", "2i", 0.2046, 0.0938, 0.8407], ["Tc", "2i", 0.4748, 0.2045, 0.3764], ["O", "2i", 0.0465, 0.3581, 0.3468], ["O", "2i", 0.0559, 0.0252, 0.6575], ["O", "2i", 0.0727, 0.1975, 0.9316], ["O", "2i", 0.1415, 0.3745, 0.6802], ["O", "2i", 0.1549, 0.5877, 0.931], ["O", "2i", 0.2274, 0.6276, 0.2426], ["O", "2i", 0.2529, 0.9291, 0.92], ["O", "2i", 0.2742, 0.8097, 0.5468], ["O", "2i", 0.3388, 0.0315, 0.2457], ["O", "2i", 0.3621, 0.2229, 0.5154], ["O", "2i", 0.4418, 0.2217, 0.8531], ["O", "2i", 0.4798, 0.3766, 0.2962]], "relaxed_in": "r²SCAN", "before_relaxation": {"source": "a guess, made by putting other elements into another crystal's structure, and relaxing or resizing it with learned potentials", "space_group": "P-1", "cell": {"a": 6.884, "b": 8.389, "c": 9.642, "alpha": 96.92, "beta": 106.66, "gamma": 101.6}, "sites": [["Li", "2i", 0.0325, 0.1946, 0.491], ["Li", "2i", 0.244, 0.8043, 0.0929], ["Li", "2i", 0.4624, 0.3807, 0.7138], ["Tc", "2i", 0.0064, 0.4924, 0.7566], ["Tc", "2i", 0.1999, 0.0935, 0.8387], ["Tc", "2i", 0.4748, 0.2111, 0.3784], ["O", "2i", 0.0452, 0.3638, 0.35], ["O", "2i", 0.0557, 0.0204, 0.6556], ["O", "2i", 0.067, 0.2018, 0.924], ["O", "2i", 0.1429, 0.3713, 0.683], ["O", "2i", 0.1557, 0.5922, 0.9297], ["O", "2i", 0.226, 0.6276, 0.2387], ["O", "2i", 0.2401, 0.931, 0.9232], ["O", "2i", 0.2738, 0.8007, 0.5432], ["O", "2i", 0.3403, 0.0359, 0.2495], ["O", "2i", 0.3604, 0.2297, 0.5156], ["O", "2i", 0.4411, 0.2167, 0.8529], ["O", "2i", 0.4791, 0.3819, 0.297]]}}, "values": {"formation_energy_eV_per_atom": -1.792, "energy_above_hull_meV_per_atom": 0, "cohesive_energy_eV_per_atom": 4.99, "band_gap_eV": 3.76, "gap_is_direct": false, "least_direct_gap_eV": 3.77, "density_g_per_cm3": 3.3, "volume_Å3_per_atom": 14.15, "magnetic_order": "none", "dimensions_of_bonding": 3, "is_polar": false, "nearest_neighbours_Å": {"Tc–O": 1.69, "Li–O": 2.0}, "neighbours": {"Li1 and Li2": "6 O at 2.03 to 2.22 Å [LiO₆ octahedron, angles 82 to 100°]", "Li3": "5 O at 2.00 to 2.13 Å", "Tc1, Tc2 and Tc3": "4 O at 1.69 to 1.73 Å [TcO₄ tetrahedron]", "O1, O3, O5, O7, O8, O9 and O12": "1 Tc at 1.69 to 1.71 Å and 1 Li at 2.00 to 2.15 Å", "O2, O4, O6, O10 and O11": "1 Tc at 1.72 to 1.73 Å and 2 Li at 2.03 to 2.22 Å"}, "shortest_distances_of_other_pairs_Å": {"Li–Li": 3.09, "Li–Tc": 3.29, "Tc–Tc": 3.96}, "lowest_mixture_of_other_formulas": [{"formula": "Tc2O7", "space_group": "Pbca", "share_of_atoms": 0.6, "formation_energy_eV_per_atom": -1.381, "structure_is_from": "the Materials Project"}, {"formula": "Li5TcO6", "space_group": "C2/m", "share_of_atoms": 0.4, "formation_energy_eV_per_atom": -1.986, "structure_is_by_analogy": true}], "energy_above_that_mixture_meV_per_atom": -169}, "notes_on_the_results": {"notes": ["Through its 6 O, Li1 shares edges with 2 Li, and corners with 6 Tc. Through its 6 O, Li2 shares an edge with 1 Li, and corners with 6 Tc. Through its 5 O, Li3 shares edges with 2 Li, and corners with 5 Tc. Through their 4 O, Tc1 and Tc2 each share corners with 6 Li. Through its 4 O, Tc3 shares corners with 5 Li.", "Another structure of this formula, one built by analogy with a form of CsTcO₄, in space group Pnma, lies 15 meV per atom above the crystal.", "The relaxed crystal is itself among the listed phases, one built by analogy with a form of LiReO₄.", "No moments survive from a start with parallel spins.", "The band gap is indirect, from a point near k = (0.22, 0, 0.03) to the zone-boundary point k = (0.5, −0.5, 0). The least direct gap lies at the zone-boundary point k = (0.5, −0.5, 0). Here k is in the reciprocal axes of the conventional cell."]}, "run_times": {"relaxation_and_ground_state": ["The learned potential PET-MAD, first guess at the structure, which DFT may not use (36 atoms): 24 s on 4 vCPUs (Intel Xeon).", "r²SCAN single point, 2 runs (36 atoms): 22 s (24 k-points, spin-polarised) and 29 s (96 k-points) on 16 vCPUs (Intel Xeon).", "r²SCAN relaxation (36 atoms, 24 k-points, 5 steps): 27 s on 16 vCPUs (Intel Xeon).", "r²SCAN single point with band energies, 2 runs (36 atoms, 24 k-points): 30 s (bands at 94 k-points) and 43 s (bands at 77 k-points) on 16 vCPUs (Intel Xeon).", "Together these used 42 vCPU-minutes."]}}